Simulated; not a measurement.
{"material": "W₂B on 3C-SiC(110)", "family": "contacts to silicon carbide", "design": {"semiconductor": "3C-SiC", "face": "(110)", "contact": "W2B"}, "name": "W₂B on 3C-SiC(110)", "semiconductor": "3C-SiC", "semiconductor_face": "(110)", "contact": "W2B", "contact_structure": "relaxed from COD 1511333", "contact_space_group": "I4/mcm", "spin": "none, so any magnetic order is left out", "terminating_element": null, "segregated_element": null, "method": "Periodic cells of alternating semiconductor and contact, each with two interfaces and its own orientation of the contact, which takes the strain. The learned potential PET-MAD chose each cell's endings and arrangement. Our DFT code then relaxed all but the semiconductor's middle in r²SCAN (PAW, 480 eV). A barrier joins r²SCAN's Fermi level to the bulk's HSE06 band edges through the electrostatic potential in that middle, with spin–orbit coupling in the valence edge. It and the interface energy are means of the cell's two interfaces. The interface energy is against the bulk semiconductor and the strained contact, whose strain energy is the learned potential's, at the chemical potentials given, which are in the middle of any range that is left free, and against the pure element for any added atoms. That with no reservoir has each cell at the potentials that favour it least, of those that the two crystals allow. A relaxation has settled once its forces are under 0.12 eV/Å and the next step promises under 0.03 eV, or once they are under 0.35 eV/Å and two steps have gained under 0.03 eV.", "check_against_measurements": {"summary": "This method failed its comparison with measurements on such contacts. Against 8 published barriers of cleanly laid or reacted contacts on bare 6H-SiC, it was 0.39 eV off (root mean square), and 0.18 eV too high on average. Seven more, on oxygen-covered 3C-SiC, were 0.71 eV too low. Over all 15, the difference between two contacts was 0.51 eV off, which is worse than the 0.41 eV of predicting none, and had the right sign in only 12 of 23 pairs that differ by 0.2 eV or more. Most compounds, and interface energies, are unchecked. The calculated gaps are 0.11 to 0.14 eV under the measured ones in Hara's thesis (Kyoto University). So these values are this method's, and aren't known to be a real contact's.", "properties": {}}, "notes": ["with one cell, the barrier is that of the arrangement found, and another search could give a different one", "every interface is clean and at 0 K; the search lets the outer 3 to 4 Å of each crystal mix, which for a reactive metal can take up most or all of the contact, as that may be only 11 Å thick", "the search is short and can miss the lowest arrangement, and the barriers have no image lowering or band bending", "the k-mesh is shifted to leave out the zone's centre, so states at a band's very edge aren't sampled; a negative barrier means that the Fermi level lies in the band, and its size is rough", "VASP supplied the band edges' small steps from the k-mesh to the true extrema, and the spin–orbit shift"], "electron_barrier_eV": 0.58, "hole_barrier_eV": 1.64, "hse06_band_gap_eV": 2.22, "interface_energy_J_per_m2": 2.94, "interface_energy_with_no_reservoir_J_per_m2": 3.09, "values_are": "means over the cells", "cells_without_a_result": 0, "barrier_standard_error_eV": 0.27, "barrier_standard_error_is": "from the 0.27 eV by which such a contact's cells usually scatter", "chemical_potentials_against_the_elements_eV": {"Si": -0.36, "C": -0.36, "W": -0.2, "B": -0.4}, "cells": [{"contact_face": "(101)", "contact_strains_percent": [3.0, -4.1], "area_angstrom2": 40.2, "formula": "C38B17Si39W32", "electron_barrier_eV": 0.58, "hole_barrier_eV": 1.64, "interface_energy_J_per_m2": 2.94, "rough_electron_barriers_at_the_semiconductors_upper_and_lower_faces_from_the_field_in_its_middle_eV": [0.5, 0.66], "k_mesh": [6, 4, 1], "largest_force_eV_per_angstrom": 0.077, "relaxation_settled": true, "thickest_mixed_layer_angstrom": 0.0, "contact_atoms": 49, "contact_atoms_over_3.6_angstrom_from_the_semiconductors": 33, "structure_from_the_learned_potential": {"lattice_angstrom": [[3.079, 4.354, 0.0], [-6.157, 4.354, 0.0], [1.656, -1.062, 34.961]], "species": ["W", "W", "B", "B", "W", "W", "W", "W", "B", "W", "B", "W", "C", "Si", "C", "Si", "Si", "C", "Si", "Si", "C", "C", "Si", "C", "C", "C", "Si", "Si", "C", "Si", "Si", "C", "Si", "C", "Si", "C", "Si", "C", "Si", "C", "Si", "C", "Si", "C", "Si", "C", "Si", "C", "Si", "C", "Si", "C", "Si", "C", "Si", "C", "Si", "C", "Si", "C", "Si", "C", "Si", "C", "Si", "C", "Si", "C", "Si", "C", "Si", "C", "Si", "C", "Si", "C", "Si", "C", "C", "C", "Si", "Si", "Si", "C", "Si", "C", "C", "Si", "Si", "B", "W", "W", "B", "B", "W", "W", "W", "W", "B", "B", "W", "W", "W", "W", "B", "B", "W", "W", "W", "W", "B", "B", "W", "W", "W", "W", "B", "B", "W", "W", "W", "W", "B", "B", "W", "W"], "cartesian_positions_angstrom": [[-2.482, 6.541, -14.102], [-0.982, 2.185, -13.93], [-3.313, 2.788, -13.815], [1.334, 2.719, -13.695], [-4.633, 4.746, -13.494], [0.017, 4.839, -13.378], [2.35, 4.108, -12.21], [-2.22, 4.159, -12.184], [-3.614, 6.204, -12.17], [-1.299, 6.804, -11.745], [-1.988, 1.803, -11.669], [0.36, 2.262, -11.561], [-1.47, 1.113, -10.202], [0.026, 4.331, -10.097], [-1.546, 5.374, -10.09], [-3.23, 4.4, -9.947], [-5.997, 4.287, -9.935], [-4.68, 5.548, -9.895], [-1.514, 2.192, -8.543], [-1.556, 6.471, -8.516], [-3.099, 3.22, -8.484], [-0.0, 3.31, -8.466], [1.519, 2.222, -8.415], [-3.07, 7.59, -8.415], [-1.531, 1.101, -6.979], [-1.553, 5.428, -6.942], [-3.087, 4.331, -6.928], [-0.005, 4.374, -6.933], [-4.613, 5.444, -6.902], [0.012, 0.007, -6.912], [-1.547, 6.525, -5.395], [-3.081, 3.254, -5.39], [-4.615, 6.534, -5.376], [-3.08, 7.622, -5.381], [-1.534, 2.178, -5.405], [0.003, 3.272, -5.394], [-3.079, 4.354, -3.848], [-1.539, 5.442, -3.848], [-6.157, 4.354, -3.848], [-4.618, 5.442, -3.848], [0.0, 4.354, -3.848], [-1.539, 1.088, -3.848], [-1.539, 6.531, -2.309], [-3.079, 3.265, -2.309], [-4.618, 6.531, -2.309], [-3.079, 7.619, -2.309], [-1.539, 2.177, -2.309], [0.0, 3.265, -2.309], [-3.079, 4.354, -0.77], [-1.539, 5.442, -0.77], [-6.157, 4.354, -0.77], [-4.618, 5.442, -0.77], [0.0, 4.354, -0.77], [-1.539, 1.088, -0.77], [-1.539, 6.531, 0.77], [-3.079, 3.265, 0.77], [-4.618, 6.531, 0.77], [-3.079, 7.619, 0.77], [-1.539, 2.177, 0.77], [0.0, 3.265, 0.77], [-3.079, 4.354, 2.309], [-1.539, 5.442, 2.309], [-6.157, 4.354, 2.309], [-4.618, 5.442, 2.309], [0.0, 4.354, 2.309], [-1.539, 1.088, 2.309], [-1.539, 6.531, 3.848], [-3.079, 3.265, 3.848], [-4.618, 6.531, 3.848], [-3.079, 7.619, 3.848], [-1.539, 2.177, 3.848], [0.0, 3.265, 3.848], [-3.073, 4.347, 5.438], [-1.546, 5.45, 5.402], [-6.142, 4.373, 5.376], [-4.596, 5.452, 5.425], [-0.024, 4.357, 5.333], [-1.557, 1.062, 5.375], [-0.055, 3.196, 6.768], [-3.02, 7.671, 6.908], [1.55, 2.244, 6.951], [-1.539, 6.527, 6.962], [-1.576, 2.086, 6.947], [-3.08, 3.233, 7.008], [-0.104, 4.176, 8.282], [-1.522, 5.406, 8.498], [1.464, 5.252, 8.488], [-3.095, 8.628, 8.556], [-2.769, 3.989, 8.746], [-4.775, 6.085, 8.912], [-2.519, 6.568, 10.029], [-0.883, 2.316, 10.037], [1.391, 2.755, 10.418], [-3.136, 2.857, 10.453], [-4.568, 4.696, 10.576], [0.05, 4.961, 10.597], [2.374, 4.259, 11.855], [-2.166, 4.283, 11.91], [-3.594, 6.271, 12.067], [-1.998, 1.97, 12.109], [-1.277, 6.822, 12.441], [0.284, 2.476, 12.438], [-4.489, 4.801, 13.657], [0.138, 4.808, 13.672], [-2.195, 5.341, 14.02], [-0.661, 0.988, 13.977], [-3.529, 7.364, 14.236], [-1.986, 3.013, 14.254], [0.384, 2.426, 15.49], [-1.161, 6.791, 15.498], [-5.556, 4.45, 15.756], [-0.934, 4.455, 15.754], [1.359, 4.996, 16.067], [-3.272, 4.994, 16.074], [-3.441, 7.321, 17.307], [-1.898, 2.969, 17.297], [-4.233, 3.512, 17.62], [0.377, 3.519, 17.579], [0.62, 1.184, 17.889], [-0.927, 5.539, 17.871], [1.457, 4.916, 19.108], [-3.187, 4.953, 19.125], [1.675, 2.592, 19.465], [-2.936, 2.61, 19.369], [-0.637, 3.154, 19.678], [-2.216, 7.529, 19.713]]}, "structure_relaxed_in_r2scan": {"lattice_angstrom": [[3.079, 4.354, 0.0], [-6.157, 4.354, 0.0], [1.661, -1.102, 34.978]], "species": ["W", "W", "B", "B", "W", "W", "W", "W", "B", "W", "B", "W", "C", "Si", "C", "Si", "Si", "C", "Si", "Si", "C", "C", "Si", "C", "C", "C", "Si", "Si", "C", "Si", "Si", "C", "Si", "C", "Si", "C", "Si", "C", "Si", "C", "Si", "C", "Si", "C", "Si", "C", "Si", "C", "Si", "C", "Si", "C", "Si", "C", "Si", "C", "Si", "C", "Si", "C", "Si", "C", "Si", "C", "Si", "C", "Si", "C", "Si", "C", "Si", "C", "Si", "C", "Si", "C", "Si", "C", "C", "C", "Si", "Si", "Si", "C", "Si", "C", "C", "Si", "Si", "B", "W", "W", "B", "B", "W", "W", "W", "W", "B", "B", "W", "W", "W", "W", "B", "B", "W", "W", "W", "W", "B", "B", "W", "W", "W", "W", "B", "B", "W", "W", "W", "W", "B", "B", "W", "W"], "cartesian_positions_angstrom": [[-2.455, 6.569, -14.121], [-0.963, 2.217, -13.944], [-3.27, 2.781, -13.812], [1.37, 2.724, -13.714], [-4.595, 4.744, -13.503], [0.039, 4.842, -13.417], [2.384, 4.096, -12.226], [-2.225, 4.158, -12.203], [-3.588, 6.205, -12.192], [-1.287, 6.76, -11.774], [-1.963, 1.795, -11.675], [0.416, 2.229, -11.589], [-1.476, 1.121, -10.217], [0.035, 4.289, -10.098], [-1.545, 5.351, -10.104], [-3.242, 4.398, -9.951], [-5.996, 4.307, -9.946], [-4.678, 5.561, -9.893], [-1.519, 2.193, -8.541], [-1.564, 6.467, -8.519], [-3.106, 3.222, -8.488], [-0.002, 3.302, -8.445], [1.522, 2.226, -8.402], [-3.071, 7.602, -8.426], [-1.533, 1.097, -6.976], [-1.558, 5.427, -6.942], [-3.09, 4.33, -6.926], [-0.007, 4.372, -6.927], [-4.612, 5.444, -6.896], [0.011, 0.008, -6.914], [-1.55, 6.527, -5.396], [-3.082, 3.253, -5.388], [-4.616, 6.534, -5.374], [-3.082, 7.624, -5.38], [-1.534, 2.179, -5.405], [0.003, 3.274, -5.388], [-3.079, 4.354, -3.848], [-1.539, 5.442, -3.848], [-6.157, 4.354, -3.848], [-4.618, 5.442, -3.848], [0.0, 4.354, -3.848], [-1.539, 1.088, -3.848], [-1.539, 6.531, -2.309], [-3.079, 3.265, -2.309], [-4.618, 6.531, -2.309], [-3.079, 7.619, -2.309], [-1.539, 2.177, -2.309], [0.0, 3.265, -2.309], [-3.079, 4.354, -0.77], [-1.539, 5.442, -0.77], [-6.157, 4.354, -0.77], [-4.618, 5.442, -0.77], [0.0, 4.354, -0.77], [-1.539, 1.088, -0.77], [-1.539, 6.531, 0.77], [-3.079, 3.265, 0.77], [-4.618, 6.531, 0.77], [-3.079, 7.619, 0.77], [-1.539, 2.177, 0.77], [0.0, 3.265, 0.77], [-3.079, 4.354, 2.309], [-1.539, 5.442, 2.309], [-6.157, 4.354, 2.309], [-4.618, 5.442, 2.309], [0.0, 4.354, 2.309], [-1.539, 1.088, 2.309], [-1.539, 6.531, 3.848], [-3.079, 3.265, 3.848], [-4.618, 6.531, 3.848], [-3.079, 7.619, 3.848], [-1.539, 2.177, 3.848], [0.0, 3.265, 3.848], [-3.074, 4.347, 5.433], [-1.545, 5.45, 5.4], [-6.143, 4.371, 5.38], [-4.598, 5.452, 5.424], [-0.023, 4.357, 5.335], [-1.556, 1.063, 5.374], [-0.059, 3.208, 6.778], [-3.032, 7.669, 6.913], [1.541, 2.255, 6.945], [-1.544, 6.534, 6.957], [-1.581, 2.085, 6.948], [-3.082, 3.236, 7.0], [-0.122, 4.164, 8.31], [-1.53, 5.424, 8.498], [1.46, 5.26, 8.483], [-3.128, 8.624, 8.579], [-2.735, 3.982, 8.73], [-4.809, 6.1, 8.905], [-2.485, 6.558, 10.06], [-0.909, 2.322, 10.048], [1.392, 2.746, 10.401], [-3.162, 2.871, 10.434], [-4.556, 4.701, 10.543], [0.045, 4.967, 10.605], [2.387, 4.249, 11.849], [-2.167, 4.266, 11.922], [-3.612, 6.263, 12.067], [-1.987, 1.954, 12.1], [-1.284, 6.811, 12.422], [0.299, 2.469, 12.44], [-4.48, 4.804, 13.656], [0.139, 4.811, 13.67], [-2.183, 5.333, 14.018], [-0.631, 0.974, 13.973], [-3.511, 7.36, 14.227], [-1.966, 2.996, 14.244], [0.396, 2.421, 15.484], [-1.16, 6.788, 15.494], [-5.544, 4.446, 15.758], [-0.932, 4.449, 15.749], [1.372, 4.988, 16.056], [-3.258, 4.978, 16.082], [-3.444, 7.329, 17.314], [-1.894, 2.97, 17.293], [-4.235, 3.508, 17.611], [0.384, 3.521, 17.577], [0.633, 1.189, 17.875], [-0.906, 5.53, 17.868], [1.474, 4.898, 19.117], [-3.194, 4.945, 19.118], [1.684, 2.58, 19.465], [-2.92, 2.603, 19.346], [-0.623, 3.122, 19.679], [-2.194, 7.498, 19.705]]}}], "notes_on_the_results": {"notes": ["the search could add or remove atoms at the chemical potentials given, as if from a reservoir, and the interface energy includes what that gained; had the two crystals been their only source, with pure elements left over, the same cells would give 3.09 J/m², or less if those elements reacted in turn"]}, "run_times": ["structure search with the learned potential PET-MAD (126 atoms): 540 s on 16 vCPUs (Intel Xeon).", "r²SCAN relaxation in our DFT code (126 atoms): 122 s on 16 vCPUs (AMD EPYC).", "r²SCAN single point in our DFT code (126 atoms): 285 s on 16 vCPUs (AMD EPYC)."]}